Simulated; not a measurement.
{"formula": "Li2O2", "space_group": "Immm", "property": "Seebeck coefficient against doping and temperature", "of": {"carriers": "holes"}, "method": {"name": "Boltzmann equation at a constant relaxation time, on r²SCAN's bands with spin–orbit coupling", "program": "The DFT code and BoltzTraP2 26.3.1", "known_error": "In our only tests with gaps over 1 eV in r²SCAN, on three oxides and TiCoSb, whose gaps reach 2.2 eV, it fell short of all 14 measured coefficients, typically by a third."}, "notes": ["BoltzTraP2 interpolated the bands from 695 k-points that symmetry leaves distinct, and misses further points near the edges by about 1 meV.", "Each mass is that of one parabolic band with as many holes and the same conductivity or Seebeck coefficient.", "The values without an axis are for grains of all orientations side by side.", "While one sign of carrier conducts, the coefficient depends on how the relaxation time changes with energy, and not on its length. The second set of values has scattering in proportion to the density of states, which in doped crystals missed measurements by more, nearly always falling short, and sometimes had the wrong sign.", "Doping only moves the Fermi level in the static crystal's bands, which is crude at 10²¹ per cm³. Phonon drag and polarons are left out, and whether the crystal can be so doped or so heated isn't calculated.", "The remaining notes are on the crystal's structure and ground state.", "The gap in r²SCAN is typically 20 to 30% too narrow, by our tests."], "caution": "Some of these results are doubtful; see the notes after them.", "structure": {"cell": {"a": 3.053, "b": 4.148, "c": 5.325}, "sites": [["Li", "4i", 0, 0, 0.2821], ["O", "4g", 0, 0.3184, 0]], "relaxed_in": "r²SCAN", "starting_structure": "a guess, made by putting other elements into another crystal's structure, and relaxing or resizing it with learned potentials"}, "values": {"net_doping_per_cm3": [1e+18, 1e+19, 1e+20, 1e+21], "seebeck_coefficient_microvolt_per_K": {"300 K": [610, 412, 222, 80], "600 K": [716, 518, 323, 155], "900 K": [790, 592, 395, 216]}, "seebeck_coefficient_with_scattering_by_density_of_states_microvolt_per_K": {"300 K": [550, 353, 168, 41], "600 K": [646, 448, 254, 88], "900 K": [706, 507, 311, 133]}, "seebeck_coefficient_by_axis_microvolt_per_K": {"a": {"300 K": [604, 407, 216, 73], "600 K": [704, 506, 311, 142], "900 K": [776, 578, 382, 204]}, "b": {"300 K": [620, 422, 232, 88], "600 K": [728, 530, 334, 163], "900 K": [797, 599, 402, 219]}, "c": {"300 K": [616, 419, 229, 92], "600 K": [738, 541, 346, 182], "900 K": [823, 625, 429, 248]}}, "conductivity_over_relaxation_time_1e18_per_ohm_m_s": {"300 K": [0.013, 0.13, 1.3, 11], "600 K": [0.012, 0.12, 1.2, 11], "900 K": [0.011, 0.11, 1.1, 10]}, "conductivity_over_relaxation_time_by_axis_1e18_per_ohm_m_s": {"a": {"300 K": [0.024, 0.24, 2.3, 18], "600 K": [0.02, 0.2, 1.9, 17], "900 K": [0.017, 0.17, 1.7, 16]}, "b": {"300 K": [0.012, 0.12, 1.2, 11], "600 K": [0.011, 0.11, 1.1, 11], "900 K": [0.011, 0.11, 1.1, 11]}, "c": {"300 K": [0.0043, 0.043, 0.43, 4.1], "600 K": [0.0043, 0.043, 0.43, 4.3], "900 K": [0.0045, 0.045, 0.45, 4.6]}}, "fermi_level_below_the_valence_band_top_eV": {"300 K": [-0.12, -0.06, 0.01, 0.13], "600 K": [-0.3, -0.18, -0.05, 0.1], "900 K": [-0.5, -0.32, -0.14, 0.06]}, "conductivity_mass_in_electron_masses": {"300 K": [2.1, 2.1, 2.2, 2.5], "600 K": [2.4, 2.4, 2.4, 2.6], "900 K": [2.6, 2.6, 2.6, 2.7]}, "seebeck_mass_in_electron_masses": {"300 K": [2.5, 2.5, 2.5, 2.8], "600 K": [2.8, 2.8, 2.8, 3.2], "900 K": [3.3, 3.3, 3.3, 3.7]}, "highest_power_factor_over_relaxation_time_1e10_W_per_m_K2_s": {"300 K": 7.8, "600 K": 26, "900 K": 48}, "doping_at_that_power_factor_per_cm3": {"300 K": 4e+20, "600 K": 1e+21, "900 K": 1e+21}, "seebeck_coefficient_at_that_power_factor_microvolt_per_K": {"300 K": 128, "600 K": 155, "900 K": 216}, "gap_of_these_bands_eV": 2.5}, "ground_state": {"method": "r²SCAN", "program": "dft", "energy_above_hull_meV_per_atom": 51, "magnetic_order": "none"}, "notes_on_the_results": {"notes": ["The bands have a gap of 2.50 eV, against a gap of 2.50 eV without spin–orbit coupling.", "Within 0.3 eV of their top, the valence bands have maxima at the zone-boundary point k = (0, 0, 1) (one valley) and at the zone-boundary point k = (0, 0, 1) (one valley, 0.23 eV lower). Here k is in the reciprocal axes of the conventional cell. Valleys with a barrier of under 15 meV between them count as one.", "The highest power factor is sought among the dopings of 10¹⁷ to 10²¹ per cm³ that give the coefficient the carriers' own sign, and leave the Fermi level within 0.5 eV of the gap. At 600 and 900 K it is still rising at one of those limits.", "The remaining notes are on the crystal's structure and ground state.", "The crystal lies 51 meV per atom above another structure of this formula, one from the Materials Project in space group P6_3/mmc."]}, "run_times": {"this_property": ["r²SCAN+SOC single point with band energies (4 atoms, 288 k-points, bands at 188 k-points): 14 s on 4 vCPUs (Intel Xeon).", "r²SCAN+SOC single point with band energies, 2 runs (4 atoms, 288 k-points): 6 s (bands at 261 k-points) and 7 s (bands at 286 k-points) on 16 vCPUs (Intel Xeon).", "BoltzTraP2, band interpolation and Boltzmann transport (4 atoms, 3 bands, 695 irreducible k-points): 16 s on 4 vCPUs (AMD EPYC).", "BoltzTraP2, band interpolation and search for valleys (4 atoms, 3 bands, 695 irreducible k-points): 13 s on 4 vCPUs (AMD EPYC).", "Together these used 6.3 vCPU-minutes."]}}